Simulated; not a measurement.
{"formula": "HoNiSi2", "space_group": "Cmcm", "property": "plasma frequency and Fermi velocity", "method": {"name": "r²SCAN", "program": "Our DFT code and BoltzTraP2 26.3.1", "known_error": "In our tests on 28 metals, its plasma frequencies missed the measured ones by 13% in the median and were mostly too high, most of all in the magnets Fe and FeSn, at 1.7 and 2.6 times the measured."}, "notes": ["BoltzTraP2 interpolated the bands from 264 irreducible k-points. The sums over the Fermi surface are at 300 K, without spin–orbit coupling. The plasma frequency is Drude's, unscreened. All electrons are taken to have one mean free path λ, which isn't calculated. Correlations that make electrons heavier are left out.", "The remaining notes are on the crystal's structure and ground state.", "Ho is calculated as trivalent, with its 4f electrons held in the core, so their moment and levels are left out. Its PAW file is pslibrary's, regenerated with an added f projector that was set by agreement with VASP."], "structure": {"cell": {"a": 3.949, "b": 16.345, "c": 3.938}, "sites": [["Ho", "4c", 0, 0.1062, 0.25], ["Ni", "4c", 0, 0.3228, 0.25], ["Si", "4c", 0, 0.4599, 0.25], ["Si", "4c", 0, 0.7497, 0.25]], "relaxed_in": "r²SCAN", "starting_structure": "a calculated one from the Materials Project"}, "values": {"plasma_frequency_eV": 4.73, "rms_fermi_velocity_1e5_m_per_s": 6.44, "resistivity_times_mean_free_path_1e-16_ohm_m2": 15.0, "lowest_plasma_frequency_eV": 3.84, "highest_plasma_frequency_eV": 5.15, "resistivity_times_mean_free_path_along_best_axis_1e-16_ohm_m2": 13.0, "resistivity_times_mean_free_path_along_worst_axis_1e-16_ohm_m2": 21.2}, "ground_state": {"method": "r²SCAN", "program": "our DFT code", "energy_above_hull_meV_per_atom": 0, "magnetic_order_without_4f_moments": "none"}, "notes_on_the_results": {"notes": ["The plasma frequency is 5.15 eV along c, 5.09 along a and 3.84 along b, with a root mean square of 4.73.", "The resistivity times λ is 13.0 × 10⁻¹⁶ Ω m² along c, 13.2 along a and 21.2 along b, with a harmonic mean of 15.0."]}, "run_times": {"this_property": ["Our DFT code, r²SCAN single point with band energies (8 atoms, 360 k-points, bands at 112 k-points): 17 s on 4 vCPUs (AMD EPYC).", "Our DFT code, r²SCAN single point with band energies, 2 runs (8 atoms, 360 k-points): 6 s (bands at 264 k-points) and 12 s (bands at 320 k-points) on 16 vCPUs (AMD EPYC).", "BoltzTraP2, band interpolation and Boltzmann transport, 2 runs (8 atoms, 5 bands): 7 s (264 irreducible k-points) and 8 s (112 irreducible k-points) on 4 vCPUs (Intel Xeon).", "Together these used 6.9 vCPU-minutes."]}}